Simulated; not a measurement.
{"formula": "PdBr2", "space_group": "C2/c", "property": "orbital make-up of the electronic states", "method": {"name": "r²SCAN+rVV10, with Löwdin's projections of the states", "program": "our DFT code", "known_error": "In our tests on 61 crystals, our DFT code and VASP agreed within 0.05 eV on a centre and 1 point on a share nine times in ten, but another choice of orbitals often changes a share by 10 to 60% of itself, and typically moves a centre by 0.1 eV, or by 0.3 for an early metal's d and 0.7 for a metal's p."}, "notes": ["Our DFT code projects the states on free atoms' orbitals, made orthogonal by Löwdin's method, and our own script averages over energy, so counts and shares are approximate.", "A shell's centre is the mean energy of the middle 80% of its filled states, over all its element's atoms, and its marks are the means around their 10% and 90% points. Its count includes its share of the bonds, so a formally empty shell has one too.", "Energies are from the valence-band top, and states are counted down to −12 eV, or −17 for Br 4p. A shell may have gaps between its marks, so its centre is a mean and needn't be a level. Weight in a distant band can pull a mark far out, and the centre too.", "The shares of the highest filled and the lowest empty state are means over any states that are degenerate with them. Those within 0.3 eV can differ, since a flatter band nearby can outweigh that state.", "The rest of the states lies in shells that aren't named, such as most elements' outer s, or in no orbital, as between the atoms. Most metals' empty p shells aren't projected on, so their neighbours' counts and shares take in part of that weight.", "These states are calculated without spin–orbit coupling, which would split Br 4p.", "The remaining notes are on the crystal's structure and ground state.", "A real form can lie above another if it is made at high pressure or temperature. DFT can also misrank two forms, as r²SCAN puts rutile above anatase, and hcp Co above bcc."], "caution": "The crystal's structure or ground state is in some doubt; see the notes after the results.", "values": {"filled_shells": {"Pd 4d": {"electrons_per_atom": 8.9, "centre_eV": -2.01, "lower_mark_eV": -4.7, "upper_mark_eV": -0.5}, "Br 4p": {"electrons_per_atom": 5.2, "centre_eV": -2.94, "lower_mark_eV": -5.0, "upper_mark_eV": -0.7}}, "shares_within_0.3_eV_of_the_valence_band_top_percent": {"Pd 4d": 57, "Br 4p": 39, "the rest": 3}, "shares_within_0.3_eV_of_the_conduction_band_bottom_percent": {"Br 4p": 50, "Pd 4d": 45, "the rest": 5}, "shares_of_the_highest_filled_state_percent": {"Br 4p": 57, "Pd 4d": 41, "the rest": 2}, "shares_of_the_lowest_empty_state_percent": {"Pd 4d": 48, "Br 4p": 47, "the rest": 6}}, "structure": {"cell": {"a": 12.847, "b": 3.917, "c": 6.519, "beta": 101.44}, "sites": [["Pd", "4a", 0, 0, 0], ["Br", "8f", 0.1327, 0.1881, 0.3019]], "relaxed_in": "r²SCAN+rVV10", "starting_structure": "a calculated one from the Materials Project"}, "ground_state": {"method": "r²SCAN+rVV10", "program": "our DFT code", "energy_above_hull_meV_per_atom": 21, "magnetic_order": "none"}, "notes_on_the_results": {"notes": ["The remaining notes are on the crystal's structure and ground state.", "The crystal lies 21 meV per atom above another structure of this formula, one built by analogy with a form of PdI₂, in space group P2_1/c.", "In our tests on compounds of Rh, Ir, Pd, Pt or Au with oxygen or a halogen, so narrow a gap in r²SCAN+rVV10 was typically 45 to 65% narrower than HSE06's, which may itself be too wide."]}, "run_times": {"this_property": ["Our DFT code, r²SCAN+rVV10 single point with density of states (6 atoms, 320 k-points, 2,025-point k-mesh for the density of states): 22 s on 16 vCPUs (AMD EPYC)."]}}